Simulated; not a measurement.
{"formula": "Ca2Pd5In", "space_group": "I4/mmm", "property": "optical response and colour of a metal", "method": {"name": "r²SCAN", "program": "dft", "known_error": "In our tests on 21 metals, its reflectance near 633 nm missed the measured one by 4 percentage points in the median, but by 19 to 28 in copper, TiN and AuAl₂, and in an earlier test by 38 in VN."}, "notes": ["The spectrum is that of independent particles, without local fields or spin–orbit coupling. The free electrons' damping isn't calculated, but taken as 0.1 eV. The transitions between bands are smeared by 0.1 eV, and their lifetimes, which would smooth peaks and dips, are left out.", "A reflectance is a flat surface's at normal incidence, and the colour is that of its mirror reflection in daylight. They and ε are means over polarisations. The film is free-standing and has that mean ε, and the sunlight is AM1.5G. The sphere is far smaller than the wavelength, and a value for a range is a mean over photon energy.", "The lowest plasmon is taken as the first energy at which ε₁ rises through zero with an ε₂ under 2, or under 5 if that zero is sharp."], "structure": {"cell": {"a": 6.126, "c": 7.579}, "sites": [["Ca", "4c", 0, 0.5, 0], ["Pd", "2a", 0, 0, 0], ["Pd", "8f", 0.25, 0.25, 0.25], ["In", "2b", 0, 0, 0.5]], "relaxed_in": "r²SCAN", "starting_structure": "a calculated one from the Alexandria database"}, "values": {"unscreened_plasma_energy_of_free_electrons_eV": 3.73, "polarisation_of_plasmon_and_onset": "none, as they are those of the mean ε", "lowest_plasmon_eV": null, "interband_onset_eV": null, "reflectance_percent": {"450 nm": 50, "550 nm": 54, "633 nm": 58, "650 nm": 59}, "permittivity_at_633_nm": {"ε1": -2.2, "ε2": 20}, "interband_ε2": {"0.5 eV": 25, "0.75 eV": 20, "1 eV": 32, "1.25 eV": 42, "1.5 eV": 26, "2 eV": 20, "3 eV": 13, "5 eV": 5.3}, "plasmonic_quality_−ε1/ε2_at_633_nm": 0.11, "colour_CIELAB": {"L*": 79, "a*": 1, "b*": 3, "C*": 4}, "sunlight_absorbed_by_an_opaque_piece_percent": 43, "daylight_through_a_10_nm_film_percent": 24, "width_of_hyperbolic_range_eV": 0.0, "absorption_of_a_small_sphere_in_water_um2_per_um3": {"400 to 700 nm": 17, "700 to 1350 nm": 4.3}, "mean_interband_ε2_from_800_to_2500_nm": 30}, "ground_state": {"method": "r²SCAN", "program": "dft", "energy_above_hull_meV_per_atom": 62, "magnetic_order": "none"}, "notes_on_the_results": {"notes": ["The mean ε₁ first rises through zero at 0.68 eV, but with an ε₂ of 27 that is too damped to count as a plasmon. The mean ε has no plasmon up to 24 eV.", "Up to 8 eV, the mean ε₂ of the transitions between bands has a local peak of 44 at 1.2 eV. It is already over 1 at 0.3 eV, the lowest energy that is looked at, so no onset is given.", "At 633 nm, by axis, ε is −5.3 + 15i across c and 4.1 + 31i along c.", "The absorption of a small sphere of it in water has no strong, clear peak between 0.5 and 5 eV, but rises to 93 μm² per μm³ by 5 eV. The sphere's plasmon needs ε₁ near −3.5 and a small ε₂.", "From 1.21 eV to 2.09 eV, ε₁ is negative for one polarisation and positive for another, and that is the widest of several such stretches. But to count as hyperbolic it has to be larger in size than ε₂ in both, and no such range is 0.05 eV wide. Within that stretch it comes nearest at 1.70 eV, where ε is −6.2 + 22i across c and 8.1 + 29i along c."]}, "run_times": {"this_property": ["r²SCAN single point with independent-particle optics (8 atoms, 432 k-points, 140 bands, k·p interpolation between the k-points): 85 s on 4 vCPUs (AMD EPYC)."]}}